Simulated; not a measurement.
{"formula": "SrMg2WN4", "space_group": "Pmn2_1", "property": "Bader charges", "method": {"name": "r²SCAN, with Bader's analysis of the density", "program": "our DFT code", "known_error": "In our tests on over 100 crystals, our DFT code's and VASP's mean charges of an element differed by 0.01 e in the median, and by about 0.3 e at most, in perchlorates, where our DFT code's match a calculation with all the electrons."}, "notes": ["A Bader charge is not an oxidation state: in a salt it's usually smaller, and in an alloy it also counts how the atoms share the space.", "Our own script averages the atoms' charges, and gives any maximum of the density on a bond between two like atoms of a non-metal or metalloid to those atoms.", "The values leave out spin–orbit coupling.", "The remaining notes are on the crystal's structure and ground state.", "The gap in r²SCAN is typically 20 to 30% too narrow, by our tests."], "values": {"mean_charges_e": {"Sr": 1.51, "Mg": 1.7, "W": 2.43, "N": -1.83}, "mean_basin_volumes_Å3": {"Sr": 17.7, "Mg": 5.6, "W": 12.3, "N": 19.1}}, "structure": {"cell": {"a": 7.481, "b": 5.738, "c": 5.477}, "sites": [["Sr", "2a", 0, 0.1852, 0], ["Mg", "4b", 0.2472, 0.3285, 0.4843], ["W", "2a", 0, 0.804, 0.477], ["N", "2a", 0, 0.1317, 0.5234], ["N", "2a", 0, 0.7573, 0.139], ["N", "4b", 0.2014, 0.6643, 0.6108]], "relaxed_in": "r²SCAN", "starting_structure": "a calculated one from the Alexandria database"}, "ground_state": {"method": "r²SCAN", "program": "our DFT code", "energy_above_hull_meV_per_atom": 23, "magnetic_order": "none"}, "run_times": {"this_property": ["Our DFT code, r²SCAN single point with Bader charges (16 atoms, 160 k-points): 30 s on 4 vCPUs (AMD EPYC)."]}}